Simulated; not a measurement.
{"formula": "K6O2IBr", "space_group": "P4/mmm", "property": "lattice thermal conductivity", "of": {"temperature_K": 300}, "method": {"name": "the phonons' Boltzmann equation with three-phonon, four-phonon and isotope scattering, and wave-like tunnelling between branches, on forces from r²SCAN+rVV10", "program": "The DFT code, phono3py 4.13 and FourPhonon 1.3, with our own scripts for the force constants", "known_error": "In our tests near 300 K, some in PBEsol, crystals that were too anharmonic for this method or had imaginary modes came out at 0.3 to 4 times the measured value."}, "notes": ["I and Br are ordered here on sites with like surroundings, over which a real sample may mix them at random. The conductivity is the ordered model's. Scattering by disorder is left out, so the disordered alloy's may be several times lower, above all where it mixes unlike masses.", "An element's sites are numbered in the order in which the structure lists them.", "Wavevectors q are in the reciprocal axes of the conventional cell.", "The values leave out spin–orbit coupling.", "The remaining notes are on the crystal's structure and ground state.", "The gap in r²SCAN+rVV10 is typically 20 to 30% too narrow, by our tests."], "caution": "Some of these results are doubtful; see the notes after them.", "values": {"conductivity_W_per_m_K": null}, "structure": {"cell": {"a": 7.354, "c": 5.196}, "sites": [["K", "2e", 0, 0.5, 0.5], ["K", "4j", 0.2552, 0.2552, 0], ["O", "2f", 0, 0.5, 0], ["I", "1b", 0, 0, 0.5], ["Br", "1d", 0.5, 0.5, 0.5]], "relaxed_in": "r²SCAN+rVV10", "starting_structure": "a calculated one, made by putting other elements into a structure from the Materials Project or the Crystallography Open Database and relaxing it with the learned potential PET-OMat"}, "ground_state": {"method": "r²SCAN+rVV10", "program": "dft", "energy_above_hull_meV_per_atom": 2, "magnetic_order": "none"}, "notes_on_the_results": {"notes": ["The conductivity isn't settled, since at 300 K the calculated widths of its phonons are on average 17.4% of their frequencies, counting none as over 100%, and we trust this perturbation theory only up to 8%. Without four-phonon scattering, whose calculated rates are unsure once they are so high, the mean width would be 6.9%. The fitted force constants give no imaginary phonon.", "The solution itself came to 0.62 W/(m K), as a mean over directions. That and the figures below may be far off, and count as no values. In our tests, crystals that were too anharmonic mostly came out at 0.4 to 0.9 times their measured conductivities, but CuI at 4 times. The force constants were fitted to the forces in 82 randomly displaced supercells, with Born charges found by perturbation theory with r²SCAN.", "By direction, the solution came to 0.62 W/(m K) in the plane of a and b, and 0.63 along c.", "The heat capacity is 1.41 MJ/(m³ K). In displacements as large as classical thermal motion's, the cubic forces are 27% of the harmonic ones. The strongest bonds set that figure, which says little of a loosely held atom. Over all the modes, most of which carry little heat, the phonons' widths are on average 17.4% of their frequencies, and would be 6.9% without four-phonon scattering. Four-phonon collisions make 28% of the scattering of those that carry the heat.", "Half of the heat is carried by phonons below 126 cm⁻¹, and nine tenths below 255, in a spectrum that reaches 333 and whose widest gap runs from 224 to 251. Half is carried by free paths of over 2.2 nm, in modes that hold 5.1% of the heat capacity. Half is carried by phonons that are faster than 1.9 km/s, and half by those that live longer than 1.2 ps. These medians follow whichever modes still carry the heat, so more scattering can raise them.", "By frequency, in steps of 50 cm⁻¹ from zero, the shares of the heat are 33, 11, 31, 14, 2 and 9%, with 1% above 300. By branch, counted from the lowest at each wavevector, the first 6 carry 11, 11, 10, 1, 0 and 0%, and the other 24 together 67%.", "These are the 8 modes with the largest shares of the heat on this mesh of 891 wavevectors, each with its number of equivalent wavevectors, its frequency, speed and lifetime, and their joint share: branch 3 at q = (1/9, 0, 1/11), ×8, 28 cm⁻¹, 3.2 km/s, 5.2 ps, 2.6%; branch 3 at q = (1/9, 0, 0), ×4, 19 cm⁻¹, 3.7 km/s, 7.7 ps, 2.6%; branch 2 at q = (1/9, 0, 0), ×4, 13 cm⁻¹, 2.5 km/s, 10.0 ps, 1.6%; branch 3 at q = (0, 0, 1/11), ×2, 24 cm⁻¹, 3.6 km/s, 7.3 ps, 1.4%; branch 1 at q = (1/9, 0, 1/11), ×8, 18 cm⁻¹, 2.2 km/s, 5.8 ps, 1.4%; branch 2 at q = (1/9, 0, 1/11), ×8, 19 cm⁻¹, 2.3 km/s, 5.3 ps, 1.3%; branch 1 at q = (1/9, 0, 0), ×4, 10 cm⁻¹, 2.0 km/s, 13 ps, 1.3%; branch 3 at q = (1/9, 1/9, 1/11), ×8, 33 cm⁻¹, 2.9 km/s, 2.9 ps, 1.0%. The modes nearest Γ also stand for the longer waves that the mesh misses, so their shares, and those of the lowest frequencies, depend on the mesh. The four-phonon rates are sampled at random, so the lifetime and share of a mode that is scattered mostly that way can be far off.", "It would be 42% higher without four-phonon scattering, the same with one isotope of each element, and the same by relaxation times. Tunnelling between modes gives 27% of it, or 0.17 W/(m K), which is left out of the shares of the heat above. Our own correction for the longest sound waves, which phono3py's mesh samples poorly, gives 5% of the conductivity. In grains of 100 nm, whose walls scatter every phonon, it is 0.60 W/(m K), or 97% as much. That includes 0.17 W/(m K) of tunnelling, which was calculated again with the walls' scattering added to the modes' widths. Of the heat in those grains, tunnelling aside, half is carried below 129 cm⁻¹ and nine tenths below 260, and the lowest three branches carry 29%. Tunnelling isn't calculated again for the mean values without four-phonon scattering and with one isotope of each element, but is held at 0.17 W/(m K).", "By the fitted force constants, the lowest optical mode at Γ is 38 cm⁻¹, moving the atoms mostly perpendicular to c, with 100% of its kinetic energy on K (100% on K2); and the lowest mode of the waves that double the cell, at A, is 20 cm⁻¹, with 100% of its kinetic energy on K (57% on K1 and 43% on K2). Under 40 cm⁻¹ the fit can be off by tens of cm⁻¹, and can hide a weak instability. A mode can be low because its atoms are heavy, so these shares needn't show which atom is held most loosely.", "At 300 K its phonons are strongly damped. Heat then also shifts their frequencies, which is left out, and can change the value by a third or more.", "A separate calculation of its harmonic spectrum, by frozen waves, found no imaginary mode at its own wavevectors."]}, "run_times": {"this_property": ["Drawing of randomly displaced supercells: 1 s on 4 vCPUs (AMD EPYC).", "r²SCAN+rVV10 single point, 86 runs: from 5 s (30 atoms, 2×2×2 k-mesh) to 43 s (50 atoms, 12 k-points) on 16 vCPUs, summing to 30 min.", "r²SCAN DFPT permittivity and Born charges with their ground state (10 atoms, 72 k-points, further k-points of its own for the field's response): 12 s on 16 vCPUs (AMD EPYC).", "phono3py and FourPhonon, phonon Boltzmann transport with three-phonon scattering and randomly sampled four-phonon processes, after a fit of force constants to given forces (10 atoms, 891 three-phonon q-points): 2.3 min on 16 vCPUs (Intel Xeon).", "Together these used 8.8 vCPU-hours."]}}